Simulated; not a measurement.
{"step": "O–H → H on another O, sought towards the channel's middle, in a cell of charge +1", "site": "one of the stack's own O atoms", "place": "2.7 Å into the amorphous InGaZnO₄ from interface 1, amorphous InGaZnO₄ under amorphous HfO₂", "stack": "amorphous HfO₂ on amorphous InGaZnO₄", "series": ["a proton's hop in amorphous InGaZnO₄, towards the channel's middle, in a stack of amorphous HfO₂ on amorphous InGaZnO₄, by its depth at interface 1, amorphous InGaZnO₄ under amorphous HfO₂"], "model": "The clean cell has 260 atoms and is 11.0 × 11.0 Å in the plane. It repeats 14 Å of amorphous InGaZnO₄ and 12 Å of amorphous HfO₂, with no vacuum. The periodic stack has 14 Å of amorphous InGaZnO₄ and 12 Å of amorphous HfO₂, with two abrupt interfaces and no hydrogen. Both glasses were melted and quenched together, with walls to keep their cations from mixing, on the learned potential NEP89, and then annealed on the learned potential PET-MAD, while a restraint kept the layers from polarising along the normal. This one was chosen from 8 that r²SCAN relaxed, by their energies, gaps, built-in fields and odd coordinations. r²SCAN aged it by keeping whichever of 280 local disturbances lowered it, and relaxed its atoms and its period at a fixed area. It is one model of many possible local structures.", "method": "Plane-wave PAW DFT in our DFT code, with waves that fade out about a cutoff of 510 eV and end at 561, the one k-point (¼, ¼, ¼) and 0.01 eV of Gaussian smearing. A model of springs sketched routes for this step, with its possible partners and the sides from which they meet. A learned potential followed those, and proposed 3 routes. The meta-GGA r²SCAN took a single point at each one's top, and relaxed the ends of each, with all atoms free in a fixed lattice. It ran a climbing-image nudged elastic band of five inner images on 1 of them. The screened hybrid HSE06 then relaxed that route's ends and band again. The values in the double range-separated hybrid HISS are single points on HSE06's structures. A charge's periodic images are removed by this study's own solution of Komsa and Pasquarello's model for layered dielectrics. A band edge is the bulk's in the same functional, lined up by the potential in its layer. Every functional's start, top and end were solved with a search for lower electronic states. This is one step at one site of one model, and another mechanism can be lower. The energies have no vibrations, tunnelling or temperature.", "known_errors": "Against 10 measured activation energies of H₂'s reaction with dangling bonds and of the H's loss, with zero-point terms, HSE06 was 0.35 eV off on average (16% of their size). That missed our marks, but beat predicting no change between like cases. The others' mean misses were: HISS 0.36 eV (17%), r²SCAN 0.39 eV (18%). At the Si and Ge of a channel, its barriers counted from H₂ in the gas were on average 0.33 eV too low (21%), and its energies to free an H atom 0.48 eV too high (18%). Some of the measured barriers count from H₂ dissolved in the oxide, which could move that first error by 0.1 eV (6%) either way. Those are all in Si, SiGe, SiC or SiO₂, and no other material's, passivant's or step's energy was checked. In 162 cases drawn at random, a wider search from another seed found a top over 0.1 eV lower in r²SCAN for 11, by up to 1.05 eV (65% of its barrier). In 124 cases, VASP's r²SCAN barrier on the same structures differed by 0.01 eV on average (0.9%).", "notes": ["In HSE06 and r²SCAN an atom over 5 Å away moves by over 0.4 Å between the ends, so the energies may include a change in the stack itself."], "conventions": "The reaction energy is the end's less the start's. Each is this route's own local minimum, with the reactants or the products side by side, and their lowest form can lie well under it. Atoms keep their numbers in the clean stack, but for added ones and the site's own H, which follow those, and z runs across the layers. Each near atom is given in one periodic image, so a bond may cross the cell's edge. An IAO charge is an atom's charge in our DFT code's intrinsic atomic orbitals. This thin cell's gap is wider than the bulk's, so it can hold a carrier on atoms that it would leave in a thick layer.", "bonds_in_HSE06": {"broken": ["Ga19–O121", "O104–H261", "Hf177–O239"], "formed": ["Zn59–O104", "O121–H261", "Hf146–O239"]}, "barrier_eV": {"HSE06": 0.77, "HISS": 0.71, "r²SCAN": 0.79}, "reverse_barrier_eV": {"HSE06": 0.36, "HISS": 0.38, "r²SCAN": 0.34}, "reaction_energy_eV": {"HSE06": 0.41, "HISS": 0.33, "r²SCAN": 0.44}, "agreement_of_the_functionals": {"spread_of_the_barrier": "0.08 eV, or 10% of HSE06's barrier", "all_give_the_reaction_energy_one_sign": true}, "paths": {"HSE06": {"distance_along_it_angstrom": [0.0, 1.06, 1.81, 2.68, 3.57, 4.48, 5.49], "uncorrected_energy_eV": [0.0, -0.01, 0.13, 0.49, 0.78, 0.65, 0.42], "lengths_angstrom": {"Ga19–O121": [2.15, 2.28, 2.62, 2.82, 2.85, 2.93, 2.8], "Zn59–O104": [2.59, 2.59, 2.72, 2.77, 2.43, 2.08, 2.01], "O104–H261": [0.98, 0.98, 0.97, 0.97, 1.25, 1.82, 2.69], "O121–H261": [2.67, 2.66, 2.42, 1.76, 1.14, 0.96, 0.98], "Hf146–O239": [3.08, 2.24, 2.23, 2.22, 2.22, 2.22, 2.22], "Hf177–O239": [2.27, 2.98, 2.94, 2.92, 2.93, 2.94, 2.94]}}, "r²SCAN": {"distance_along_it_angstrom": [0.0, 0.8, 1.75, 2.54, 3.44, 4.4, 5.34], "uncorrected_energy_eV": [0.0, 0.03, 0.18, 0.5, 0.79, 0.67, 0.45], "lengths_angstrom": {"Ga19–O121": [2.15, 2.23, 2.64, 2.83, 2.87, 2.95, 2.81], "Zn59–O104": [2.65, 2.65, 2.77, 2.79, 2.46, 2.09, 2.01], "O104–H261": [0.99, 0.98, 0.97, 0.98, 1.28, 1.91, 2.69], "O121–H261": [2.65, 2.65, 2.34, 1.76, 1.14, 0.96, 0.99], "Hf146–O239": [3.1, 2.43, 2.24, 2.23, 2.23, 2.23, 2.23], "Hf177–O239": [2.26, 2.79, 2.93, 2.92, 2.92, 2.93, 2.93]}}}, "hydrogen's_vibrations_in_r²SCAN": {"moving_atoms_with_all_others_held": ["H261"], "harmonic_modes_per_cm": {"start": [929, 1084, 3131], "top": [263, 1155, 1715], "end": [935, 1248, 3073]}, "note": "The top's unstable mode needs atoms that are held here, so it isn't among these, and the top's zero-point term keeps a mode too many.", "zero_point_energy_to_add_eV": {"barrier": {"H": -0.125, "D": -0.088}, "reverse_barrier": {"H": -0.132, "D": -0.093}, "reaction_energy": {"H": 0.007, "D": 0.005}}}, "rates": {"about": "Estimates as (kT/h) exp(−barrier/kT), with any zero-point term above, and with no entropy or tunnelling. They are for atoms that already lie as at that end, so the supply of a reactant isn't in them. A barrier under 0.15 eV has none, nor has a path with no top between its ends, or an end that is held or that lies over a dip. The isotope ratio is from the harmonic partition functions of the modes above. An error of 0.1 eV is a factor of 18 at 125 °C, and of 6 at 400 °C.", "forward at 125 °C": {"log10_per_second": {"HSE06": 4.8, "HISS": 5.5, "r²SCAN": 4.5}, "spread_in_decades": 1.0, "rate_over_that_with_D_for_every_moving_H": 2.4}, "forward at 400 °C": {"log10_per_second": {"HSE06": 8.3, "HISS": 8.8, "r²SCAN": 8.2}, "spread_in_decades": 0.6, "rate_over_that_with_D_for_every_moving_H": 1.6}, "reverse at 125 °C": {"log10_per_second": {"HSE06": 10.0, "HISS": 9.8, "r²SCAN": 10.3}, "spread_in_decades": 0.5, "rate_over_that_with_D_for_every_moving_H": 2.6}, "reverse at 400 °C": {"log10_per_second": {"HSE06": 11.4, "HISS": 11.3, "r²SCAN": 11.6}, "spread_in_decades": 0.3, "rate_over_that_with_D_for_every_moving_H": 1.6}}, "electrons_in_HSE06": {"gap of amorphous InGaZnO₄, eV": 2.62, "start": {"iao_charges": {"H261": 0.34, "O104": -0.77, "O121": -0.91}}, "top": {"iao_charges": {"H261": 0.33, "O104": -0.86, "O121": -0.85}}, "end": {"iao_charges": {"H261": 0.36, "O104": -0.95, "O121": -0.79}}}, "ends_in_HSE06": {"start": [{"atom": "H261", "bonds_angstrom": {"O104": 0.98}}, {"atom": "O104", "bonds_angstrom": {"H261": 0.98, "Ga19": 1.948, "In28": 2.121}, "bond_angles_degrees": [113.3, 114.5, 119.2]}, {"atom": "O121", "bonds_angstrom": {"Ga17": 1.845, "Zn59": 1.987, "Ga19": 2.153, "In29": 2.332}, "bond_angles_degrees": [92.4, 99.9, 106.9, 107.1, 125.0, 128.5]}], "end": [{"atom": "H261", "bonds_angstrom": {"O121": 0.985}}, {"atom": "O104", "bonds_angstrom": {"Ga19": 1.819, "Zn59": 2.008, "In28": 2.08}, "bond_angles_degrees": [95.4, 122.3, 125.2]}, {"atom": "O121", "bonds_angstrom": {"H261": 0.985, "Ga17": 1.864, "Zn59": 2.271, "In29": 2.3}, "bond_angles_degrees": [96.3, 100.4, 103.1, 109.6, 118.9, 125.2]}]}, "near_atoms_in_HSE06_angstrom": {"start": {"H261": [0.59, 1.18, 1.31], "O121": [0.33, -0.42, -0.8], "O104": [-0.22, 0.73, 1.64], "Zn59": [0.17, 1.56, -0.78], "Ga19": [-0.39, -1.13, 1.1], "O250": [-1.68, -2.04, 0.02], "Ga17": [-0.45, -0.78, -2.44], "O251": [1.17, -2.16, 1.1], "O209": [1.75, 1.94, 0.4], "In29": [2.26, -1.73, -0.66], "In28": [-1.93, 1.98, 1.63], "O80": [-1.34, 2.73, -0.38], "O65": [-2.19, -0.19, -2.24], "Ga9": [-2.94, -0.93, -0.7], "O132": [-3.05, 0.53, 0.37], "In33": [3.17, 0.79, 1.42], "O185": [3.12, -0.3, -1.81], "O76": [-1.1, -1.52, 2.77], "O236": [0.7, 0.12, -3.57], "O122": [-0.57, -2.45, -3.15], "Zn51": [1.61, 3.54, 1.75], "O63": [-2.66, 1.1, 3.34], "O114": [2.68, 2.27, 2.92], "Zn47": [0.27, -3.98, -2.25], "Hf146": [0.56, -1.9, 6.81], "O239": [2.69, -0.54, 8.58], "Hf177": [4.4, 0.46, 9.68]}, "top, those over 0.1 Å from the start": {"H261": [0.0, 0.0, 0.0], "O121": [0.47, -0.3, -1.0], "O104": [-0.38, 0.41, 1.12], "Zn59": [0.2, 1.79, -0.79], "Ga19": [-0.5, -1.41, 1.44], "O250": [-1.7, -2.05, 0.13], "Ga17": [-0.45, -0.71, -2.54], "O209": [1.76, 2.06, 0.32], "In28": [-1.9, 1.83, 1.56], "O132": [-3.2, 0.53, 0.32], "In33": [2.93, 0.76, 1.39], "O76": [-0.99, -1.65, 3.14], "O236": [0.71, 0.18, -3.65], "O63": [-2.56, 1.09, 3.36], "Hf146": [0.73, -1.82, 7.1], "O239": [2.29, -0.85, 8.35], "Hf177": [4.56, 0.44, 9.68]}, "end, those over 0.1 Å from the start": {"H261": [-0.25, -1.28, -0.69], "O121": [0.39, -0.72, -1.19], "O104": [-0.35, 0.61, 1.22], "Zn59": [0.16, 1.45, -0.54], "Ga19": [-0.38, -1.19, 1.46], "O250": [-1.58, -1.96, 0.11], "Ga17": [-0.52, -0.77, -2.82], "O209": [1.81, 2.02, 0.35], "In29": [2.35, -1.82, -0.72], "O132": [-3.19, 0.54, 0.31], "In33": [2.99, 0.75, 1.42], "O76": [-0.94, -1.56, 3.12], "O236": [0.7, 0.16, -3.75], "O122": [-0.58, -2.5, -3.38], "Zn51": [1.52, 3.47, 1.73], "Hf146": [0.73, -1.82, 7.09], "O239": [2.28, -0.85, 8.35], "Hf177": [4.56, 0.45, 9.69]}}, "other_routes_in_r²SCAN": ["Its start relaxed to the end's bonds, or most of the way."], "run_times": ["r²SCAN relaxation in our DFT code (260 atoms): 120 s on 16 vCPUs (AMD EPYC).", "r²SCAN single point with a search for lower states in our DFT code, 4 runs (260 to 261 atoms): 162 to 250 s each on 32 vCPUs (AMD EPYC).", "sketches of the reaction's routes from a model of springs: 3 s on 2 vCPUs (AMD EPYC).", "searches for saddles and their ends with a learned potential, and not DFT (261 atoms): 45 s on one shared H100.", "r²SCAN single point in our DFT code, 3 runs (261 atoms): 57 to 60 s each on 16 vCPUs (AMD EPYC).", "r²SCAN relaxation of a reaction's end in our DFT code, 6 runs (261 atoms): 136 to 309 s each on 16 vCPUs (AMD EPYC).", "r²SCAN elastic band in our DFT code (261 atoms): 623 s on 32 vCPUs (AMD EPYC).", "HSE06 relaxation in our DFT code (260 atoms): 395 s on 32 vCPUs (AMD EPYC).", "HSE06 single point with a search for lower states in our DFT code, 2 runs (260 to 261 atoms): 63 to 70 s each on one H100.", "HSE06 relaxation of a reaction's end in our DFT code, 2 runs (261 atoms): 22 to 26 s each on one H200.", "HSE06 elastic band in our DFT code (261 atoms): 133 s on one H200.", "HSE06 single point with a search for lower states in our DFT code, 2 runs (261 atoms): 59 to 60 s each on one H200.", "HISS single point with a search for lower states in our DFT code, 2 runs (261 atoms): 94 to 96 s each on one H100.", "HISS single point with a search for lower states in our DFT code, 2 runs (260 to 261 atoms): 85 to 98 s each on one H200.", "r²SCAN displacements of hydrogen in our DFT code, 3 runs (261 atoms): 222 to 285 s each on 16 vCPUs (AMD EPYC)."]}